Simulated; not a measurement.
{"molecule": "[GaH3]2", "what": "The cross section and rate for the ionisation of gallium trihydride dimer by electrons, with its polarisability, in the gas", "formula": "H6Ga2", "about": "Each species is calculated as one molecule in vacuum, in its lowest form found. Molecules are chosen to fill series, and some have never been made.", "series": ["The ions of the dimer of MH3, in the gas", "The ions of the dimer of GaX3, in the gas"], "method": {"structure": "The lowest form found of the neutral, a singlet, from starts that the learned potential OrbMol-v2 proposed. It was relaxed in ωB97X-D3(BJ), in PySCF.", "cross_section": "The binary-encounter-Bethe (BEB) model of Kim and Rudd (Phys. Rev. A 50, 3954), a formula with no fitted constant, on the binding and kinetic energies of Hartree–Fock orbitals from PySCF 2.15.1. Those are in def2-TZVP. The level with the largest share (100%) of the orbital that ωB97X-D3(BJ)'s ion lacks is moved to ωB97M-V's vertical ionisation energy, as is any that lies above that, and the others keep Hartree–Fock's energies, which are often too deep. The rates depend strongly on those levels, so they're rougher than the peak. It's the total over all the ions that a collision gives, but leaves out excitation followed by autoionisation. Orbitals of like energies are listed together. Atoms beyond Ne have that basis uncontracted, and SBKJC core potentials, after Huo and Kim (Chem. Phys. Lett. 319, 576). Ionisation from those cores is left out.", "on_G₀W₀'s_levels": "The same sum, on ωB97X-D3(BJ)'s orbitals in that basis, with their binding energies from PySCF's G₀W₀ (density-fitted, by analytic continuation), and with no level moved. Each estimates a band of the photoelectron spectrum, without spin–orbit coupling, though beyond about 20 eV a real band often breaks up into satellites. Levels that DFT puts deeper than 40 eV only keep DFT's energies, and are marked so. A level's make-up is Löwdin's, in the free atoms' orbitals.", "dipole_and_polarisability": "ωB97M-V without its VV10 term, in PySCF, with all electrons in x2c-TZVPPall and diffuse functions. The polarisability is the electronic part alone, from the dipole in small static fields."}, "checks_against_measurements": ["On 13 measured peak cross sections of main-group molecules (etchants, CO2 and halides of Si, Ga, Ge and Sn), BEB on Hartree–Fock's levels is off by a mean of 1.54 Å² (20.6%), and it misses the limits that were set beforehand (20% in values, 50% in their differences, and 85% of those with the right sign). Its mean signed error is -9.8%, and its largest is 3.71 Å². Its differences between related molecules are 38% off, and 10 of the 11 that are clearly not zero have the right sign. On those 13, BEB on G₀W₀'s levels is off by 22.7%, and misses the limits too. On 7 more (alcohols, oxides of nitrogen and C2H2), which are too few to judge, the two are off by 12.5% and 20.6%, or 16.1% and 19.5% with a rough value for SiMe4.", "The rates, and the cross sections away from the peak, aren't checked.", "On 240 measured photoelectron bands up to 20 eV, of 50 small closed-shell molecules with no metal (matched in order), G₀W₀ is off by a mean of 0.24 eV (1.6%) and at most 1.0 eV, which passes the limit of 3% that was set beforehand. On 58 measured first bands of closed shells, many with heavy atoms, G₀W₀ is off by a mean of 0.15 eV (1.3%) and at most 0.5 eV, which passes the limit of 3% that was set beforehand. Radicals' aren't checked.", "On 16 measured polarisabilities (of hydrides, halides, three metallocenes and OsO4), ωB97M-V is off by a mean of 0.31 Å³ (3.6%), which passes the limit of 6% that was set beforehand, as do its trends. It had no case like this one, so this counts as unchecked."], "vertical_ionisation_energy_eV": {"ωB97M-V": 11.14, "PBE0-D3(BJ)": 10.67, "r²SCAN-D4": 10.46, "B2GP-PLYP-D3(BJ)": 11.0, "CCSD(T)": 11.19}, "Hartree–Fock_orbitals_[binding_eV,kinetic_eV,electrons]": [[11.7, 21.7, 2, "moved to the ionisation energy"], [12.2, 24.9, 2], [12.4, 18.6, 2], [12.6, 24.7, 2], [15.3, 19.5, 2], [19.5, 15.8, 2], [32.2, 350.6, 20], [123.4, 166.8, 12], [179.3, 88.6, 4]], "BEB_cross_section_Å²": {"12 eV": 0.107, "15 eV": 1.23, "20 eV": 3.23, "30 eV": 5.83, "50 eV": 7.75, "70 eV": 8.09, "100 eV": 7.83, "200 eV": 6.35, "500 eV": 4.03, "1000 eV": 2.6}, "its_peak": {"eV": 71, "Å²": 8.09}, "BEB_rate_coefficient_for_Maxwellian_electrons_m³_per_s": {"kT = 2 eV": {"value": 1.6e-16, "with_the_methods'_highest_and_lowest_ionisation_energies": [1.6e-16, 2e-16]}, "kT = 3 eV": {"value": 1.5e-15, "with_the_methods'_highest_and_lowest_ionisation_energies": [1.5e-15, 1.8e-15]}, "kT = 5 eV": {"value": 1.1e-14, "with_the_methods'_highest_and_lowest_ionisation_energies": [1.1e-14, 1.2e-14]}, "kT = 10 eV": {"value": 5.8e-14, "with_the_methods'_highest_and_lowest_ionisation_energies": [5.8e-14, 6.1e-14]}}, "on_G₀W₀'s_levels": {"G₀W₀_levels_[binding_eV,kinetic_eV,electrons,make-up]": [[11.3, 24.3, 2, "64% H 1s, 32% Ga 4p"], [11.7, 28.5, 2, "61% H 1s, 28% Ga 4p"], [11.9, 19.7, 2, "56% H 1s, 39% Ga 4p"], [12.0, 28.8, 2, "64% H 1s, 31% Ga 4p"], [14.6, 22.3, 2, "44% H 1s, 43% Ga 4s"], [18.0, 18.5, 2, "47% Ga 4s, 41% H 1s"], [26.4, 351.6, 20, "99% Ga 3d"], [105.5, 165.7, 12, "100% Ga 3p", "DFT's"], [156.4, 87.9, 4, "99% Ga 3s", "DFT's"]], "BEB_cross_section_Å²": {"12 eV": 0.117, "15 eV": 1.39, "20 eV": 3.48, "30 eV": 6.18, "50 eV": 8.28, "70 eV": 8.67, "100 eV": 8.43, "200 eV": 6.95, "500 eV": 4.48, "1000 eV": 2.91}, "its_peak": {"eV": 72, "Å²": 8.67}, "BEB_rate_coefficient_for_Maxwellian_electrons_m³_per_s": {"kT = 2 eV": 1.8e-16, "kT = 3 eV": 1.7e-15, "kT = 5 eV": 1.2e-14, "kT = 10 eV": 6.2e-14}, "agreement": "Its first level, at 11.31 eV, is 1% above ωB97M-V's vertical ionisation energy. Its peak is 7% above that on Hartree–Fock's levels, and its rate at kT = 3 eV is 11% above theirs."}, "in_ωB97M-V": {"dipole_moment_D": 0.02, "mean_polarisability_Å³": 9.72}, "atoms_in_ωB97X-D3(BJ)_Å": "Ga 0.000 0.000 0.000; H 1.378 -0.530 0.475; H -0.694 -0.144 -1.380; H -1.180 -0.353 1.241; Ga -1.365 1.316 1.728; H -2.734 1.823 1.202; H -0.154 1.663 0.515; H -0.716 1.489 3.126", "run_times": ["ωB97X-D3(BJ) relaxations of a neutral species, with its vibrations, and its single points in four functionals and with spin–orbit coupling, and its ions at that structure, its Hartree–Fock orbitals and its dipole in small fields, in PySCF (8 atoms): 240 s on 4 vCPUs (AMD EPYC).", "ωB97X-D3(BJ) single points of a neutral and its cation, with the neutral's Hartree–Fock orbitals and G0W0 levels, in PySCF (8 atoms): 45 s on 4 vCPUs (AMD EPYC)."]}